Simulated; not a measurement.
{"molecule": "AsF5", "what": "The cross section and rate for the ionisation of arsenic pentafluoride by electrons, with its polarisability, in the gas", "formula": "AsF5", "about": "Each species is calculated as one molecule in vacuum, in its lowest form found. Molecules are chosen to fill series, and some have never been made.", "series": ["The ions of MF5, in the gas", "The ions of AsFₙ, in the gas"], "method": {"structure": "The lowest form found of the neutral, a singlet, from starts that the learned potential OrbMol-v2 proposed. It was relaxed in ωB97X-D3(BJ), in PySCF.", "cross_section": "The binary-encounter-Bethe (BEB) model of Kim and Rudd (Phys. Rev. A 50, 3954), a formula with no fitted constant, on the binding and kinetic energies of Hartree–Fock orbitals from PySCF 2.15.1. Those are in def2-TZVP. The level with the largest share (100%) of the orbital that ωB97X-D3(BJ)'s ion lacks is moved to ωB97M-V's vertical ionisation energy, as is any that lies above that, and the others keep Hartree–Fock's energies, which are often too deep. The rates depend strongly on those levels, so they're rougher than the peak. It's the total over all the ions that a collision gives, but leaves out excitation followed by autoionisation. Orbitals of like energies are listed together. Atoms beyond Ne have that basis uncontracted, and SBKJC core potentials, after Huo and Kim (Chem. Phys. Lett. 319, 576). Ionisation from those cores is left out.", "on_G₀W₀'s_levels": "The same sum, on ωB97X-D3(BJ)'s orbitals in that basis, with their binding energies from PySCF's G₀W₀ (density-fitted, by analytic continuation), and with no level moved. Each estimates a band of the photoelectron spectrum, without spin–orbit coupling, though beyond about 20 eV a real band often breaks up into satellites. Levels that DFT puts deeper than 40 eV only keep DFT's energies, and are marked so. A level's make-up is Löwdin's, in the free atoms' orbitals.", "dipole_and_polarisability": "ωB97M-V without its VV10 term, in PySCF, with all electrons in x2c-TZVPPall and diffuse functions. The polarisability is the electronic part alone, from the dipole in small static fields."}, "checks_against_measurements": ["On 13 measured peak cross sections of main-group molecules (etchants, CO2 and halides of Si, Ga, Ge and Sn), BEB on Hartree–Fock's levels is off by a mean of 1.54 Å² (20.6%), and it misses the limits that were set beforehand (20% in values, 50% in their differences, and 85% of those with the right sign). Its mean signed error is -9.8%, and its largest is 3.71 Å². Its differences between related molecules are 38% off, and 10 of the 11 that are clearly not zero have the right sign. On those 13, BEB on G₀W₀'s levels is off by 22.7%, and misses the limits too. On 7 more (alcohols, oxides of nitrogen and C2H2), which are too few to judge, the two are off by 12.5% and 20.6%, or 16.1% and 19.5% with a rough value for SiMe4.", "The rates, and the cross sections away from the peak, aren't checked.", "On 240 measured photoelectron bands up to 20 eV, of 50 small closed-shell molecules with no metal (matched in order), G₀W₀ is off by a mean of 0.24 eV (1.6%) and at most 1.0 eV, which passes the limit of 3% that was set beforehand. On 58 measured first bands of closed shells, many with heavy atoms, G₀W₀ is off by a mean of 0.15 eV (1.3%) and at most 0.5 eV, which passes the limit of 3% that was set beforehand. Radicals' aren't checked.", "On 16 measured polarisabilities (of hydrides, halides, three metallocenes and OsO4), ωB97M-V is off by a mean of 0.31 Å³ (3.6%), which passes the limit of 6% that was set beforehand, as do its trends. It had no case like this one, so this counts as unchecked."], "doubts": ["Some of these results are doubtful; see the notes after them."], "vertical_ionisation_energy_eV": {"ωB97M-V": 15.32, "PBE0-D3(BJ)": 14.85, "r²SCAN-D4": 14.19, "B2GP-PLYP-D3(BJ)": 15.95, "CCSD(T)": 15.74}, "Hartree–Fock_orbitals_[binding_eV,kinetic_eV,electrons]": [[18.2, 92.1, 4, "moved to the ionisation energy"], [18.5, 87.3, 6], [18.9, 88.6, 2], [19.7, 84.5, 6], [20.8, 78.7, 4], [22.1, 71.3, 6], [26.2, 62.1, 2], [44.0, 105.7, 4], [45.1, 103.7, 4], [46.4, 90.5, 2], [717.3, 1013.4, 10]], "BEB_cross_section_Å²": {"20 eV": 0.331, "30 eV": 2.34, "50 eV": 4.96, "70 eV": 6.23, "100 eV": 6.94, "200 eV": 6.64, "500 eV": 4.52, "1000 eV": 2.91}, "its_peak": {"eV": 126, "Å²": 7.05}, "BEB_rate_coefficient_for_Maxwellian_electrons_m³_per_s": {"kT = 2 eV": {"value": 6.3e-18, "with_the_methods'_highest_and_lowest_ionisation_energies": [5e-18, 1e-17]}, "kT = 3 eV": {"value": 1.4e-16, "with_the_methods'_highest_and_lowest_ionisation_energies": [1.3e-16, 1.9e-16]}, "kT = 5 eV": {"value": 2.2e-15, "with_the_methods'_highest_and_lowest_ionisation_energies": [2e-15, 2.5e-15]}, "kT = 10 eV": {"value": 2.2e-14, "with_the_methods'_highest_and_lowest_ionisation_energies": [2.2e-14, 2.4e-14]}}, "on_G₀W₀'s_levels": {"G₀W₀_levels_[binding_eV,kinetic_eV,electrons,make-up]": [[15.8, 94.3, 4, "100% F 2p"], [16.4, 89.4, 6, "99% F 2p"], [16.9, 89.4, 4, "99% F 2p"], [17.6, 83.7, 4, "98% F 2p"], [18.2, 77.7, 4, "99% F 2p"], [20.0, 72.0, 6, "80% F 2p"], [23.8, 64.5, 2, "55% F 2p, 25% As 4s"], [37.1, 111.1, 2, "99% F 2s"], [38.5, 103.1, 4, "85% F 2s"], [38.9, 104.0, 2, "87% F 2s"], [40.2, 86.3, 2, "76% F 2s, 20% As 4s"], [675.3, 1012.9, 10, "100% F 1s", "DFT's"]], "BEB_cross_section_Å²": {"20 eV": 0.708, "30 eV": 3.22, "50 eV": 6.16, "70 eV": 7.49, "100 eV": 8.18, "200 eV": 7.65, "500 eV": 5.13, "1000 eV": 3.29}, "its_peak": {"eV": 118, "Å²": 8.25}, "BEB_rate_coefficient_for_Maxwellian_electrons_m³_per_s": {"kT = 2 eV": 1.1e-17, "kT = 3 eV": 2.3e-16, "kT = 5 eV": 3.3e-15, "kT = 10 eV": 3e-14}, "agreement": "Its first level, at 15.80 eV, is 3% above ωB97M-V's vertical ionisation energy without its spin–orbit shift. Its peak is 17% above that on Hartree–Fock's levels, and its rate at kT = 3 eV is 65% above theirs."}, "in_ωB97M-V": {"dipole_moment_D": 0.0, "mean_polarisability_Å³": 4.7}, "atoms_in_ωB97X-D3(BJ)_Å": "As 0.000 0.000 0.000; F 0.153 1.103 -1.262; F 1.671 -0.329 -0.083; F -1.672 0.327 0.083; F -0.333 -1.616 -0.331; F 0.180 0.513 1.592", "notes_on_the_results": {"doubts": ["ωB97M-V is 0.42 eV from CCSD(T) for the vertical ionisation energy, so the main value is unsure.", "The double hybrid lies 0.62 eV outside the other functionals' range for the vertical ionisation energy. Either side may be wrong, as where one determinant describes a species badly.", "In B2GP-PLYP-D3(BJ), AsF5⁺ at the neutral's structure slid away from the electronic state that it started in."]}, "run_times": ["ωB97X-D3(BJ) relaxations of a neutral species, with its vibrations, and its single points in four functionals and with spin–orbit coupling, and its ions at that structure, its Hartree–Fock orbitals and its dipole in small fields, in PySCF (6 atoms): 985 s on 4 vCPUs (AMD EPYC).", "ωB97X-D3(BJ) single points of a neutral and its cation, with the neutral's Hartree–Fock orbitals and G0W0 levels, in PySCF (6 atoms): 67 s on 4 vCPUs (AMD EPYC)."]}